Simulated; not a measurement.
{"formula": "Rb2PdC2", "space_group": "P-3m1", "property": "band gap under pressure", "method": {"name": "r²SCAN, from cells of slightly less and more volume with the shape and atoms relaxed, at 0 K", "program": "dft", "known_error": "In our tests of r²SCAN on nine mostly stiff crystals without moments, the gap's dE/d ln V was on average 1.0 eV from the measured one and its dE/dP 7 meV per GPa, though a soft crystal's error per GPa can be many times that."}, "notes": ["The remaining notes are on the crystal's structure and ground state.", "In an intermetallic compound, boride, carbide or silicide of a transition metal, the gap in r²SCAN can be too wide as well as too narrow."], "values": {"gap_slope_with_pressure_meV_per_GPa": 42.0, "gap_slope_with_log_volume_eV": -1.1, "least_direct_gap_slope_with_log_volume_eV": -1.1, "hydrostatic_bulk_modulus_GPa": 26.2}, "structure": {"cell": {"a": 5.386, "c": 5.267}, "sites": [["Rb", "2d", "1/3", "2/3", 0.2834], ["Pd", "1a", 0, 0, 0], ["C", "2c", 0, 0, 0.3801]], "relaxed_in": "r²SCAN", "starting_structure": "a measured one from the Crystallography Open Database"}, "ground_state": {"method": "r²SCAN", "program": "dft", "energy_above_hull_meV_per_atom": 0, "band_gap_eV": 1.73, "magnetic_order": "none"}, "notes_on_the_results": {"notes": ["With 2% less and more volume (steps of 0.02 in ln V), and the shape and atoms relaxed, the pressure changes by +0.55 and −0.50 GPa, which is a bulk modulus of 26.2 GPa. Each 1% of volume changes a by 0.46% and c by 0.07%.", "The r²SCAN gap changes by +22 meV when squeezed and by −22 meV when stretched, so dE/d ln V is −1.10 eV and dE/dP is 42.0 meV per GPa.", "The gap stays direct, so the least direct gap has nearly the same slope."]}, "run_times": {"this_property": ["r²SCAN relaxation in a fixed cell, 5 runs (5 atoms, 336 k-points): from 9 s (1 step) to 14 s (4 steps) on 4 vCPUs (AMD EPYC), summing to 56 s.", "r²SCAN single point with band energies, 3 runs (5 atoms, 5×5×5 k-mesh, bands at 25 k-points): 6 to 8 s each on 4 vCPUs (AMD EPYC), summing to 20 s.", "Together these used 5.1 vCPU-minutes."]}}